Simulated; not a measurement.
{"formula": "PrScO3", "space_group": "Pnma", "property": "relaxed structure and ground state", "method": {"name": "r²SCAN+D4", "program": "our DFT code", "in_general": "The crystal is relaxed with density functional theory in our DFT code, a plane-wave PAW code, using r²SCAN+D4, with spin. That is r²SCAN, a meta-GGA functional, with the D4 correction for dispersion forces. DFT starts from a learned potential's guess (PET-MAD or PET-OMat) where that lies near the starting structure, and from the starting structure too where the guess goes far. A few collinear magnetic orders are tried wherever a moment survives, and the relaxation keeps the starting symmetry unless such an order lowers it. All this is at 0 K, for perfectly ordered crystals, without zero-point energy, spin–orbit coupling or a Hubbard U. D4 adds an attraction between pairs of atoms, whose strength goes by their elements, their numbers of neighbours and their estimated charges, and a term for triples. For many elements the pairs' strength can change abruptly with the number of neighbours, which put steps of up to 40 meV per atom in the energies of their measured crystals as we scaled the cells. Such steps turned up with Be, Na, Mg, K, Ca, Cr, Mn, Fe, Co, Ni, Rb, Sr, Tc, Ru, Pd, In, Sn, Cs, Ba, Eu, Re, Os, Tl and Pb, though seldom with some of them. Smaller ones, of up to about 7 meV per atom, also turned up with some of the other elements, most often Mo and W.", "caveats": ["Holding 4f in the core leaves false steps in formation energy. Beyond La's own error against measurement, our sesquioxides in plain r²SCAN are bound too weakly by 0.4 eV for each Pr, 0.25 for Nd and 0.1 for Sm, and too strongly by up to 0.1 for Tb to Er and 0.2 for Tm.", "The steps are smaller in alloys. The energy above competing phases mostly cancels these steps. A frozen 4f shell overstates the lanthanides' contraction. In our r²SCAN tests against measured cells, insulators' volumes were typically 2% too large with Pr or Nd and 1 to 2% too small with Dy to Tm, against 0.5% too large with Y, La or Lu.", "Our PAW files hold the 4f electrons of Pr in the core, as those of a trivalent ion, so its 4f moments and levels are left out unless a method treats that shell by name."]}, "notes": ["Pr is calculated as trivalent, with its 4f electrons held in the core, so their moment and levels are left out. Its PAW file is pslibrary's, regenerated by Quantum ESPRESSO 7.5's atomic code with an added f projector that was set by agreement with VASP.", "Holding 4f in the core leaves false steps in formation energy. Beyond La's own error against measurement, our sesquioxides in plain r²SCAN are bound too weakly by 0.4 eV for each Pr, 0.25 for Nd and 0.1 for Sm, and too strongly by up to 0.1 for Tb to Er and 0.2 for Tm. Gd's and Lu's, with 4f in the valence, are 0.15 and 0.2 too weak on that scale. The steps are smaller in alloys. The energy above competing phases mostly cancels these steps. A frozen 4f shell overstates the lanthanides' contraction. In our r²SCAN tests against measured cells, insulators' volumes were typically 2% too large with Pr or Nd and 1 to 2% too small with Dy to Tm, against 0.5% too large with Y, La or Lu."], "structure": {"cell": {"a": 5.797, "b": 8.035, "c": 5.607}, "sites": [["Pr", "4c", 0.0532, 0.25, 0.4857], ["Sc", "4a", 0, 0, 0], ["O", "4c", 0.4642, 0.25, 0.6029], ["O", "8d", 0.2025, 0.5547, 0.7017]], "relaxed_in": "r²SCAN+D4", "starting_structure": "a measured one from the Crystallography Open Database", "before_relaxation": {"space_group": "Pnma", "cell": {"a": 5.78, "b": 8.025, "c": 5.608}, "sites": [["Pr", "4c", 0.0507, 0.25, 0.4879], ["Sc", "4a", 0, 0, 0], ["O", "4c", 0.4605, 0.25, 0.6052], ["O", "8d", 0.1992, 0.5555, 0.6977]]}}, "values": {"volume_Å3_per_atom": 13.06, "density_g_per_cm3": 5.95, "formation_energy_eV_per_atom": -3.826, "band_gap_eV": 4.9, "least_direct_gap_eV": 4.9, "magnetic_order_without_4f_moments": "none"}, "measured": ["Measured at 298 K: a = 5.780 Å, b = 8.025 Å and c = 5.608 Å (Gesing et al., Zeitschrift für Kristallographie - New Crystal Structures 224, 365, 2009; COD 8103032). The relaxed volume is 0.4% larger. In the measured cell, the relaxed fractional coordinates put every atom within 0.03 Å of its measured place."], "notes_on_the_results": {"notes": ["Relaxed PrScO₃: space group Pnma, 20 atoms in the primitive cell, 13.06 Å³ per atom, 5.95 g/cm³", "Neighbours: Pr has 8 O at 2.36 to 2.86 Å [1 more O at 3.34 Å]. Sc has 6 O (2 at 2.09, 2 at 2.10 and 2 at 2.11 Å) [ScO₆ octahedron]. O1 has 2 Sc at 2.10 Å (146° apart) and 2 Pr at 2.36 and 2.47 Å. O2 has 2 Sc at 2.09 and 2.11 Å (148° apart) and 3 Pr (1 at 2.40, 1 at 2.65 and 1 at 2.86 Å). The shortest Pr–Sc distance is 3.28 Å and Pr–Pr 3.92 Å.", "Formation energy: −3.826 eV per atom, from double hcp Pr (space group P6_3/mmc), hcp Sc (space group P6_3/mmc, ferromagnetic in r²SCAN+D4, unlike the real metal; the moments lower it by about 40 meV per atom) and O₂ molecules.", "Magnetism: no moments survive from a start with parallel spins. Pr's 4f moment is left out, since its 4f electrons are held in the core.", "Band gap (r²SCAN+D4): 4.90 eV, direct, at Γ."]}, "run_times": {"this_calculation": ["Our DFT code, r²SCAN+D4 single point, 2 runs (20 atoms): 21 s (36 k-points, spin-polarised) and 23 s (150 k-points) on 4 vCPUs (Intel Xeon).", "Our DFT code, r²SCAN+D4 relaxation (20 atoms, 36 k-points, 6 steps): 26 s on 4 vCPUs (Intel Xeon).", "Our DFT code, r²SCAN+D4 single point with band energies (20 atoms, 36 k-points, bands at 72 k-points): 11 s on 16 vCPUs (Intel Xeon).", "Our DFT code, r²SCAN+D4 single point with band energies, 2 runs (20 atoms, 36 k-points): 12 s (bands at 10 k-points) and 15 s (bands at 14 k-points) on 4 vCPUs (Intel Xeon).", "Together these used 9.4 vCPU-minutes."]}}